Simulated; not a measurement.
{"material": "amorphous Ta₇₅N₂₅", "nominal_atomic_percent": {"N": 25, "Ta": 75}, "how_its_cells_were_made": "The learned potential PET-MAD-S 1.6 cooled 6 melts of about 100 atoms (starting temperature 4400 to 4500 K) at 97 to 890 K/ps, with its pressure corrected to DFT's, to 45% of their starting temperature, and then to 300 K in a few ps. VASP, in r²SCAN at one k-point, without spin, then relaxed each glass's atoms and volume at 0 K. Springs keep nitrogen atoms from pairing while a cell is hot, so a real melt might lose that nitrogen as gas. So fast a quench leaves more disorder than a real glass has, and the composition may really crystallise or unmix.", "cell": "Number 4 of 6. One cell's values scatter about the glass's.", "atoms_in_the_cell": {"N": 25, "Ta": 75}, "structure": {"method": "A learned potential's quench, relaxed in r²SCAN by VASP.", "cubic_cell_side_angstrom": 11.523, "positions_angstrom": {"N": [[3.61, 4.12, 1.83], [5.02, 1.46, 10.84], [5.35, 0.97, 5.67], [5.23, 6.67, 8.46], [3.01, 3.91, 10.65], [10.3, 10.53, 5.93], [2.66, 3.07, 7.95], [2.94, 11.36, 10.34], [1.35, 2.82, 2.33], [0.15, 6.29, 9.09], [10.06, 8.36, 1.43], [10.33, 10.97, 2.05], [4.34, 4.22, 6.32], [4.88, 9.51, 3.23], [11.4, 7.49, 3.67], [9.46, 11.19, 8.21], [8.82, 5.97, 4.39], [2.1, 8.55, 2.52], [9.0, 2.69, 5.85], [3.34, 8.34, 10.31], [3.69, 10.15, 6.71], [7.02, 8.72, 0.22], [2.01, 0.79, 3.91], [9.18, 3.04, 1.83], [8.11, 8.07, 8.13]], "Ta": [[3.05, 5.62, 0.41], [3.22, 2.02, 9.72], [4.66, 3.1, 0.45], [1.6, 7.79, 9.43], [3.28, 6.57, 7.34], [6.27, 2.89, 9.63], [1.41, 2.85, 0.14], [1.9, 9.01, 6.6], [7.46, 1.21, 5.55], [2.88, 10.45, 3.16], [7.63, 0.61, 8.52], [4.56, 2.29, 7.39], [9.23, 7.77, 3.31], [4.07, 7.55, 2.54], [11.14, 3.91, 1.93], [2.54, 9.18, 0.48], [10.82, 3.74, 6.64], [8.49, 4.99, 2.42], [8.2, 3.27, 7.72], [7.79, 4.16, 4.98], [4.54, 5.1, 9.66], [0.35, 6.39, 7.02], [0.09, 9.44, 2.71], [6.99, 9.46, 4.11], [1.17, 1.69, 7.45], [10.01, 0.97, 6.67], [4.33, 5.86, 4.94], [10.84, 8.58, 5.48], [2.64, 11.11, 8.29], [7.11, 2.45, 2.52], [5.1, 11.23, 9.76], [5.15, 2.95, 4.81], [11.13, 9.09, 11.3], [9.74, 1.13, 1.04], [5.45, 0.17, 3.54], [11.33, 10.23, 8.15], [0.75, 0.65, 2.13], [4.37, 8.86, 5.2], [0.91, 6.89, 1.84], [6.86, 7.37, 1.73], [10.94, 5.49, 4.34], [7.0, 0.79, 0.05], [5.4, 4.83, 2.67], [2.27, 4.82, 3.16], [2.18, 4.24, 6.1], [0.88, 0.18, 10.59], [5.77, 10.75, 6.88], [3.64, 0.38, 0.69], [3.33, 0.44, 5.52], [9.97, 5.0, 9.02], [6.34, 7.82, 6.96], [1.55, 4.49, 8.99], [8.48, 9.92, 1.2], [10.03, 7.83, 9.02], [3.33, 2.13, 2.81], [0.06, 5.55, 11.1], [1.84, 7.25, 4.55], [5.15, 7.79, 11.01], [9.46, 11.02, 3.96], [6.11, 4.93, 7.13], [4.25, 8.85, 8.41], [7.3, 9.32, 9.81], [9.3, 6.7, 0.35], [6.82, 6.78, 4.44], [6.59, 5.11, 0.16], [0.85, 2.54, 4.46], [8.74, 3.49, 11.2], [0.57, 11.24, 5.14], [10.86, 2.45, 9.58], [8.53, 9.79, 6.78], [9.53, 11.06, 10.27], [5.51, 9.9, 1.28], [7.42, 6.21, 9.26], [9.7, 2.39, 3.86], [8.94, 6.51, 6.53]]}}, "density": {"method": "The volume that VASP's r²SCAN gave after the learned potential's quench.", "known_error": "Against 31 measured amorphous metals it was 3% high on average, and its root-mean-square error in a change was 9%.", "g_per_cm3": 15.1}, "resistivity": {"method": "Calculated by the Kubo–Greenwood formula, in r²SCAN without spin, by our plane-wave PAW DFT code, at 500 eV on a shifted 3×3×3 mesh. The formula's delta function is broadened to a half-width of 0.1 eV at 1/e of its height. The conductivity is averaged over the axes. The structure is VASP's relaxed one, with no thermal motion, so the temperature enters only by the Fermi function. Spin–orbit coupling, localisation beyond the cell, and a real sample's impurities, voids and surfaces are left out.", "known_error": "It narrowly missed our bar on 93 measured amorphous metals with under 40% of Mn, Fe and Co. It was about 10% low on average, and the root-mean-square error of the logarithm was 26% (32% among films), against 53% for one constant. By a split made afterwards, the 71 that are based on transition metals give 21% against 28%, with 83% of clearly different pairs in the right order, where our bar is 85%. All ten that measure over 300 µΩ cm came out at 0.4 to 0.7 of that. Only one of the 93 held nitrogen, and none was a boride or phosphide of an early transition metal.", "cautions": ["Some of these results are doubtful; see the notes after them."], "at_300_k_microohm_cm": 202.0, "at_other_broadenings_microohm_cm": {"0.05 eV": 205.0, "0.2 eV": 186.0, "0.4 eV": 179.0}, "notes_on_the_results": {"cautions": ["In this cell, the program found no broadening at which the conductivity is level at 300 K.", "The ten checked alloys that were calculated at over 200 µΩ cm came out at 0.5 to 1.4 of their measured values, and mostly too low."]}}, "density_of_states": {"method": "Our sums over the same levels, in r²SCAN without spin, by our plane-wave PAW DFT code, each broadened by exp(−x²/s²) with s = 0.15 eV, and counting both spins.", "known_error": "It wasn't checked against measurements. A measured Sommerfeld coefficient is larger than the bare one, by the electrons' coupling to vibrations and spins.", "at_the_fermi_level_per_ev_and_atom": 0.53}, "run_times": ["r²SCAN ground state and Kubo–Greenwood sums in our DFT code (100 atoms): 353 s on 16 vCPUs (AMD EPYC)."]}